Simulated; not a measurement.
{"formula": "K3SiTe3", "space_group": "C2/m", "property": "Bader charges", "method": {"name": "r²SCAN+rVV10, with Bader's analysis of the density", "program": "our DFT code", "known_error": "In our tests on over 100 crystals, our DFT code's and VASP's mean charges of an element differed by 0.01 e in the median, and by about 0.3 e at most, in perchlorates, where our DFT code's match a calculation with all the electrons."}, "notes": ["A Bader charge is not an oxidation state: in a salt it's usually smaller, and in an alloy it also counts how the atoms share the space.", "Our own script averages the atoms' charges, and gives any maximum of the density on a bond between two like atoms of a non-metal or metalloid to those atoms.", "The values leave out spin–orbit coupling.", "The remaining notes are on the crystal's structure and ground state.", "The gap in r²SCAN+rVV10 is typically 20 to 30% too narrow, by our tests."], "structure": {"cell": {"a": 9.602, "b": 13.567, "c": 8.82, "beta": 116.99}, "sites": [["K", "4e", 0.25, 0.25, 0], ["K", "4h", 0, 0.1579, 0.5], ["K", "4i", 0.2923, 0, 0.3249], ["Si", "4i", 0.3921, 0, 0.8605], ["Te", "4i", 0.1361, 0, 0.8783], ["Te", "8j", 0.0977, 0.3483, 0.2983]], "relaxed_in": "r²SCAN+rVV10", "starting_structure": "a measured one from the Crystallography Open Database"}, "values": {"mean_charges_e": {"K": 0.8, "Si": 0.75, "Te": -1.05}, "mean_basin_volumes_Å3": {"K": 23.7, "Si": 16.5, "Te": 55.8}}, "ground_state": {"method": "r²SCAN+rVV10", "program": "our DFT code", "energy_above_hull_meV_per_atom": 0, "magnetic_order": "none"}, "run_times": {"this_property": ["Our DFT code, r²SCAN+rVV10 single point with Bader charges (14 atoms, 84 k-points): 20 s on 16 vCPUs (AMD EPYC)."]}}